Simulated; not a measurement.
{"formula": "Sr2TaN3", "space_group": "Cmc2_1", "property": "point defect", "of": {"defect": "Ti on Ta's site"}, "method": {"name": "r²SCAN supercell at one k-point, searched from several starting structures in PBEsol, corrected for its size, and set against HSE06's band edges", "program": "VASP 6.6.1, with our DFT code for the band edges and the permittivity, and pydefect 0.10.1 for the correction", "known_error": "Twenty-four acceptors' levels were 0.26 eV from measured ones on average, and mostly too deep; formation energies were 0.5 eV off for Schottky and Frenkel pairs, nearly all in halides, and a like calculation of neutral oxygen vacancies was 0.8 eV off."}, "notes": ["Charges from +3 to −1 were calculated, in a supercell of 72 atoms whose images lie 11.2 Å apart. There, at one mean-value k-point, away from Γ, VASP relaxed 20 defect structures with PBEsol, and then, with r²SCAN, the best at each charge that the defect held. A relaxation stops, often at its first step in the second functional, once it is predicted to gain under 4 meV more in the first or 8 meV in the second, and that gain is counted. One that runs out of steps may have up to 50 meV left. The size correction (after Kumagai and Oba) uses a static permittivity of 9.3 to 12.9 by axis.", "Each charge's spin was chosen at a k-point that splits degenerate levels, and in PBEsol unless another came close there, so a higher one may be the true one. Only the nearest neighbours are listed, so longer bonds may be left out.", "The remaining notes are on the crystal's structure and ground state.", "The gap in r²SCAN is typically 20 to 30% too narrow, by our tests."], "caution": "Some of these results are doubtful; see the notes after them.", "values": {"stable_charges": null, "transition_levels": null, "formation_energy_with_fermi_level_at_valence_band_top_eV": null, "formation_energy_with_fermi_level_in_mid_gap_eV": null}, "structure": {"cell": {"a": 11.783, "b": 6.869, "c": 5.579}, "sites": [["Sr", "8b", 0.1612, 0.1703, 0], ["Ta", "4a", 0, 0.345, 0.4732], ["N", "4a", 0, 0.3933, 0.1271], ["N", "8b", 0.1366, 0.198, 0.5318]], "relaxed_in": "r²SCAN", "starting_structure": "a guess, made by putting other elements into another crystal's structure, and relaxing or resizing it with learned potentials"}, "ground_state": {"method": "r²SCAN", "program": "our DFT code", "energy_above_hull_meV_per_atom": 0, "magnetic_order": "none"}, "notes_on_the_results": {"notes": ["The band edges are HSE06's, by our DFT code, 3.3 eV apart. Aligned by the mean electrostatic potential, HSE06's valence-band top lies 0.49 eV below r²SCAN's, and its conduction-band bottom 0.10 eV above r²SCAN's, whose gap is 2.69 eV with the supercell's settings. These values leave out spin–orbit coupling, which hardly changes the ground state's gap. Unless it is said below, a deep level stays put while those edges move, so its depth changes by that edge's shift.", "The defect's levels aren't settled, since at a charge of +3 and +2 the whole cell rearranged. Started from the same rearrangement, the perfect supercell gains nothing that matters in PBEsol, so the rearrangement is the defect's own, and reaches too far for this cell.", "The study goes on without counting those runs of the defect, so none of the numbers below is settled. That leaves no calculated state at a charge of +2, though one there may be stable. It may lie far lower, so any formation energy below may be far too high, and any charge beyond those that were calculated is a guess. As the Fermi level rises through the gap, the defect's charge goes from +1 to 0, then −1. (+1/0) isn't settled: it comes out 0.10 eV above the valence-band top and 3.18 eV below the conduction-band bottom, but would move towards the trapped hole's level by as much as that one is too deep. The crossing (+1/−1) doesn't depend on that, and lies 0.55 eV above the valence-band top. (0/−1) lies 1.01 eV above the valence-band top and 2.28 eV below the conduction-band bottom: its hole traps itself on and around one N (one with 4 Sr and 1 Ti neighbours). That comes from the closed shell's own orbital, counted from the band edge, which avoids the self-interaction that spreads such a carrier. This level moves with that edge, so HSE06's shift is no part of its depth. A missing state could only deepen the acceptor level.", "At a charge of −1, it has 4 N at 1.90 to 2.00 Å, where Ta had 4 N at 1.93 to 1.99 Å. At a charge of +1, with two unpaired electrons and 81% of the atoms' spin on two N and one Ti, it has 4 N at 1.86 to 2.04 Å, where Ta had 4 N at 1.93 to 1.99 Å, and one N atom has moved 2.1 Å off its site, and two N have formed a bond of 1.36 Å. At a charge of 0 the defect has the trapped hole. 36% of its orbital is on one N, with 35% on another N nearby. The first N's bond to Ti, of 1.91 Å, hardly changes, and its 4 bonds to Sr, of 2.53 to 2.89 Å, lengthen by between 0.03 and 0.07 Å.", "Formation energy, not settled: 0.89 eV with the Fermi level in mid-gap (1.42 eV at the valence-band top and −0.76 eV at the conduction-band bottom), under the conditions of growth that favour the defect most, with chemical potentials, counted from the elements at 0 K, of −3.62 eV for Ti and −3.54 eV for Ta, in equilibrium with N₂ gas at 1000 K and 1 bar, solid Sr₅TaN₅ (structure by analogy) and solid SrTiN₂ from the Materials Project. Where the energy is below zero, the defect would form until it had moved the Fermi level.", "At a charge of 0 the defect can capture an electron from the conduction-band bottom, which frees 2.28 eV. Its luminescence isn't settled, since its levels aren't, so these numbers are only for information. The atoms then move, by 1.7 amu^½ Å in mass-weighted distance, and give 0.41 eV to phonons, so the emission peaks at 1.87 eV. Of that relaxation, 0.19 eV is the correction for the cell's size, mostly for the ions' polarisation beyond it. The motion and its forces are only those within the cell. By the forces that set off that motion, the phonons' mean energy is 61 meV, and so the Huang–Rhys factor is 6.7. That makes the band 0.37 eV wide at half its height in the cold, and 0.41 eV at 300 K. The two states' parabolas cross 2.1 eV up, which is the classical barrier to capture without light. Any error in HSE06's gap passes into these energies.", "At a charge of +3 and +2 at least one starting structure didn't settle, or rearranged the whole cell, and is left out. Where Ti has a partly filled d or f shell, its levels are less sure, since r²SCAN misplaces such a shell.", "These further numbers aren't settled. States at a charge of +3 and +2 aren't counted, since the whole cell rearranged. If they are counted, then by r²SCAN's own states, at +3, +2, +1, 0 and −1, without the trapped one, (+3/+2) lies 0.11 eV above the valence-band top, and (+2/0) lies 0.46 eV above the valence-band top."]}, "run_times": {"this_property": ["Our DFT code, r²SCAN single point (12 atoms, 48 k-points): 14 s on 4 vCPUs (Intel Xeon).", "Our DFT code, HSE06 single point (12 atoms, 48 k-points): 53 s on 16 vCPUs (Intel Xeon).", "Our DFT code, r²SCAN single point with band energies (12 atoms, 90 k-points, bands at 4 k-points): 20 s on 4 vCPUs (Intel Xeon).", "Our DFT code, r²SCAN DFPT Γ-point phonons, permittivity and Born charges with their ground state (12 atoms, 72 k-points, further k-points of its own for the field's response): 28 s on 16 vCPUs (AMD EPYC).", "pydefect, finite-size charge corrections, 28 runs: 2 to 3 s each on 4 vCPUs, summing to 69 s.", "Its runs, timed or not, include those on the perfect crystal, and any on an element, but not those behind its hull of competing phases."]}}